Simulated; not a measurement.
{"formula": "Na2ZrCl6", "space_group": "R-3", "property": "relaxed structure and formation energy", "method": {"name": "r²SCAN+rVV10", "program": "dft", "known_error": "On layered crystals in our tests, it missed measured formation enthalpies by 0.08 eV per atom and volumes by 1.9% on average. Its competing phases and elements may have used any of our builds. Put on one zero, their energies agreed within 0.13 meV per atom in nine of ten, but about one magnetic run in fifty ended in another state."}, "notes": ["A learned potential took the relaxation's first steps, and DFT finished it. No distortion of lower symmetry was looked for, except any that an order of spins or orbitals brings, so the crystal may be unstable against one.", "The hull is built from a list of measured and predicted phases of these elements, in the same method. Most of those were relaxed by a learned potential and then loosely by DFT, which in a few left the potential's cell as it was.", "In our tests the cohesive energies of 22 transition metals missed by 0.4 eV per atom on average, and a compound carries its elements' errors in proportion.", "The formation energy is relative to bcc Na, ω-Zr (lower in r²SCAN+rVV10 than its usual form) and Cl₂ molecules.", "The gap of a halide in r²SCAN+rVV10 is typically 25 to 35% too narrow, by our tests."], "values": {"formation_energy_eV_per_atom": -2.177, "energy_above_hull_meV_per_atom": 0, "cohesive_energy_eV_per_atom": 3.97, "band_gap_eV": 4.01, "gap_is_direct": false, "least_direct_gap_eV": 4.05, "density_g_per_cm3": 2.53, "volume_Å3_per_atom": 25.52, "magnetic_order": "none", "dimensions_of_bonding": 2, "is_polar": false, "nearest_neighbours_Å": {"Zr–Cl": 2.48, "Na–Cl": 2.77}, "neighbours": {"Na": "6 Cl (3 at 2.77 and 3 at 2.79 Å) [NaCl₆ octahedron, angles 78 to 101°]", "Zr": "6 Cl at 2.48 Å [ZrCl₆ octahedron]", "Cl": "1 Zr at 2.48 Å and 2 Na at 2.77 and 2.79 Å"}, "shortest_distances_of_other_pairs_Å": {"Na–Zr": 3.92, "Na–Na": 3.93}, "lowest_mixture_of_other_formulas": [{"formula": "ZrCl4", "space_group": "P2/c", "share_of_atoms": 0.556, "formation_energy_eV_per_atom": -2.161, "structure_is_from": "the Materials Project"}, {"formula": "NaCl", "space_group": "Fm-3m", "share_of_atoms": 0.444, "formation_energy_eV_per_atom": -2.147, "structure_is_from": "the Materials Project"}], "energy_above_that_mixture_meV_per_atom": -23}, "measured": ["Measured on Na2ZrCl6 (P-3m1): density 2.34 g/cm³.", "Measured on Na2ZrCl6 (P-3m1): density 2.43 g/cm³ (298 K).", "Measured on Na2ZrCl6 (P-3m1): formation enthalpy -2.113 eV/atom (298 K).", "Measured on Na2ZrCl6 (P-3m1): formation enthalpy -1835 kJ/mol (298 K)."], "structure": {"cell": {"a": 6.793, "c": 17.24}, "sites": [["Na", "6c", 0, 0, 0.3252], ["Zr", "3a", 0, 0, 0], ["Cl", "18f", -0.0149, 0.2922, 0.9179]], "relaxed_in": "r²SCAN+rVV10", "before_relaxation": {"source": "a calculated one, made by putting other elements into a structure from the Materials Project or the Crystallography Open Database and relaxing it with the learned potential PET-OMat", "space_group": "R-3", "cell": {"a": 6.948, "c": 19.24}, "sites": [["Na", "6c", 0, 0, 0.3337], ["Zr", "3a", 0, 0, 0], ["Cl", "18f", 0.0002, 0.2943, 0.9262]]}}, "notes_on_the_results": {"notes": ["Through its 6 Cl, Na shares edges with 3 Na and 3 Zr. Through its 6 Cl, Zr shares edges with 6 Na.", "The strongest bonds, judged by their lengths, form layers, and the shortest contact between those is Cl–Cl at 3.68 Å.", "Another structure of this formula, one from Alexandria in space group Pnnm, lies 4 meV per atom below the crystal, which counts as a tie, and its volume is about 2% larger.", "No moments survive from a start with parallel spins.", "The band gap is indirect, from Γ to the zone-boundary point k = (0.5, 0, 0.5). The least direct gap lies at Γ. Here k is in the reciprocal axes of the conventional cell."]}, "run_times": {"relaxation_and_ground_state": ["r²SCAN+rVV10 single point (9 atoms, 50 k-points, spin-polarised): 3 s on one H100 GPU.", "r²SCAN+rVV10 relaxation (9 atoms, 50 k-points, 7 steps): 9 s on 4 vCPUs (Intel Xeon 6975P-C).", "r²SCAN+rVV10 relaxation (9 atoms, 6×6×6 k-mesh, 2 steps): 5 s on 16 vCPUs (AMD EPYC).", "r²SCAN+rVV10 single point with band energies, 2 runs (9 atoms, 50 k-points): 5 s (bands at 10 k-points) and 11 s (bands at 40 k-points) on 4 vCPUs.", "Together these used 3.0 vCPU-minutes and 3 s of an H100."]}}